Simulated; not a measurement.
{"formula": "Ni5Pt7", "space_group": "Pmm2", "property": "magnetocrystalline anisotropy and orbital moments", "method": {"name": "r²SCAN with spin–orbit coupling, in the projected form, by second variation, summed by tetrahedra, without the spins' canting", "program": "dft", "known_error": "On 20 ferromagnetic metals in our tests, given their measured structures and orders, it had the measured easy direction for 16 and the anisotropy constant within a factor of two for 10, but another order can reverse its sign. r²SCAN has no unique form for spins that can tilt. On 60 random magnets with small cells, in the DFT code but with smearing, older PAW data and coarser k-meshes, the spin–orbit part in its multicollinear form, which we trust less, differed from the projected form's by a median of 21%, and had the other sign for 6."}, "notes": ["The anisotropy field is 2K/M, the magnetic hardness is √(K/μ₀M²), and the bound on the energy product is for a coercivity as large as that field.", "With so heavy an element, second variation can be a third off a self-consistent result.", "The anisotropy is for 0 K, and includes the dipolar energy. We haven't tested the orbital moments against measurements.", "An element's sites are numbered as they come in the structure.", "The remaining notes are on the crystal's structure and ground state.", "r²SCAN can give a metal moments that are too large, or that the real one lacks, and can choose the wrong order."], "values": {"anisotropy_constant_MJ_per_m3": 1.27, "anisotropy_energy_meV_per_magnetic_atom": 0.26, "easy_axis": "b", "hard_axis": "a", "direction_is_clear_of_the_k_point_error": true, "anisotropy_field_T": 6.5, "magnetic_hardness_parameter": 2.59, "bound_on_the_energy_product_kJ_per_m3": 47, "spin_magnetisation_T": 0.49, "orbital_moments_μB": {"spins along b": {"Ni1": 0.055, "Ni2": 0.024, "Ni3": 0.032, "Pt1": 0.056, "Pt2": 0.074, "Pt3": 0.081, "Pt4": 0.046, "Pt5": 0.05}, "spins along c": {"Ni1": 0.035, "Ni2": 0.028, "Ni3": 0.031, "Pt1": 0.068, "Pt2": 0.081, "Pt3": 0.07, "Pt4": 0.052, "Pt5": 0.042}}}, "structure": {"cell": {"a": 2.718, "b": 8.051, "c": 7.502}, "sites": [["Ni", "1a", 0, 0, 0], ["Ni", "2g", 0, 0.3278, 0.4874], ["Ni", "2h", 0.5, 0.1618, 0.2356], ["Pt", "1a", 0, 0, 0.4666], ["Pt", "1d", 0.5, 0.5, 0.262], ["Pt", "1d", 0.5, 0.5, 0.726], ["Pt", "2g", 0, 0.3216, 1.0023], ["Pt", "2h", 0.5, 0.1662, 0.7352]], "relaxed_in": "r²SCAN", "starting_structure": "a calculated one from the Alexandria database"}, "ground_state": {"method": "r²SCAN", "program": "dft", "energy_above_hull_meV_per_atom": 30, "magnetic_order": "ferromagnetic"}, "notes_on_the_results": {"notes": ["Spin–orbit coupling is added to the collinear state by second variation. In r²SCAN the spin moments within atomic spheres are Ni1 1.13, Ni2 1.10, Ni3 1.04, Pt1 0.28, Pt2 0.34, Pt3 0.26, Pt4 0.26, Pt5 0.22 μB. The magnetic atoms are taken to be those of Ni1, Ni2 and Ni3.", "The easiest direction is b. Spins along c cost 0.259 meV per magnetic atom more, and along a, the hardest, 0.438. The barrier between the first two is K = 1.27 MJ/m³, to within about 0.21 from the k-points and how they are summed.", "In meV per magnetic atom, the energy along c less that along b is made of +0.299 from spin–orbit coupling in second variation with smearing, −0.041 from removing the smearing and +0.002 from the dipolar fields between the atoms (without a sample's shape). Half the change in each element's spin–orbit energy is Ni +0.048, Pt +0.090. That splits what two elements cause together equally between them, and would add up to the first part if second order were exact. Here the shares add up to +0.138, which is far from it, so they are at best a rough guide to which element causes the anisotropy.", "Orbital moments are means over a site's atoms, projected on orthogonalised (Löwdin) atomic orbitals, in second variation, and positive where parallel to the atom's spin.", "The dipolar part is summed over the spin density of the run without spin–orbit coupling. It leaves out each atom's field on itself, taking an atom to be all the points that lie nearest to it.", "In its projected form, r²SCAN sees the spin density only along the direction that is being tested, so a tilt of the spins away from that direction has no exchange field. Symmetry lets the spins cant when they lie along some of these directions. The projected form leaves out the energy of that canting, which can exceed the whole anisotropy, and reverse its sign.", "The finest k-mesh has 6,912 points. The directions' energies are summed on it by tetrahedra, which have no smearing but converge more slowly with the k-mesh. The density, the spin and orbital moments and the elements' shares have a Gaussian smearing of 0.1 eV. The PAW data and the cutoff, of 627 eV, are the defaults of the DFT code."]}, "run_times": {"this_property": ["r²SCAN single point (12 atoms, 256 k-points, spin-polarised): 91 s on 8 vCPUs (Intel Xeon).", "NumPy and SciPy, dipolar sum over the spin density: 9 s on 8 vCPUs (Intel Xeon).", "r²SCAN single point with force-theorem magnetic anisotropy, continued from the converged state, 2 runs (12 atoms, 256 k-points, spin-polarised): 15 min (2,048-point k-mesh for the non-self-consistent bands) and 35 min (6,912-point k-mesh for the non-self-consistent bands) on 8 vCPUs (Intel Xeon).", "Together these used 7.0 vCPU-hours."]}}